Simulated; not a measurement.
{"formula": "WSeS", "space_group": "P-6m2", "property": "thermal expansion", "method": {"name": "the quasi-harmonic approximation to first order (Grüneisen's relation), by finite displacements in r²SCAN+rVV10", "program": "The DFT code for the forces and stresses, with our own scripts for the phonons and their sums", "known_error": "In our test of r²SCAN+rVV10 on four simple layered crystals, none of them a halide, a metal or a magnet, the mean coefficient was up to 15% from the measured one, and an axis's up to a third."}, "notes": ["The phonons are frozen waves at the 4 distinct wavevectors of a superlattice 12.8 Å across, in supercells of up to 24 atoms, with the crystal pulled and pushed by up to 0.8%. The modes that bend and part the layers lie in a small part of the zone, so our own scripts interpolate the force constants to a dense mesh, leaving out the long-range field of any polar mode.", "The modes and the stiffness are kept as at 0 K, so above 300 K a real crystal's coefficient usually rises further than these do.", "The full quasi-harmonic approximation, which lets the crystal soften as it swells and here, as a simplification, takes each frequency as a straight line in the strain, tends to overshoot in insulators.", "The listed modes are at the volume of 0 K, and their Grüneisen parameters are for pressure from all sides. A single mode's is less sure than a group's, above all at a low frequency.", "Left out are defects, melting and other changes of phase, and any anharmonicity beyond the modes' shift with strain.", "A mean coefficient is over the directions, and at one temperature unless a range is named. The bulk moduli are Reuss's bound. Those at 0 and 300 K are the static lattice's at those temperatures' volumes, so they have only the softening that comes from swelling. The modes are grouped by frequency, and their Grüneisen parameters are weighted by heat capacity. Those, the thermal pressures and any compliances are at the volume of 0 K with zero-point motion, and the mean coefficient is the thermal pressure over three times the modulus there.", "Wavevectors q are in the reciprocal axes of the conventional cell.", "The values leave out spin–orbit coupling.", "The remaining notes are on the crystal's structure and ground state.", "With spin–orbit coupling a gap in r²SCAN+rVV10 is usually too narrow, so it needn't be nearer the real one than the gap without."], "caution": "The crystal's structure or ground state is in some doubt; see the notes after the results.", "values": {"mean_linear_expansion_at_300_K_1e-6_per_K": 7.2, "expansion_by_axis_at_300_K_1e-6_per_K": {"a": 6.0, "b": 6.0, "c": 9.5}, "thermal_pressure_by_axis_at_300_K_MPa_per_K": {"a": 1.8, "b": 1.8, "c": 0.58}, "compliances_at_0_K_per_TPa": {"S11 + S12": 3.66, "S13": -0.78, "S33": 21.4}, "mean_linear_expansion_by_temperature_1e-6_per_K": {"100 K": 4.7, "200 K": 6.6, "300 K": 7.2, "400 K": 7.5, "500 K": 7.6, "700 K": 7.7, "1000 K": 7.8, "1300 K": 7.8}, "mean_linear_expansion_from_300_to_1000_K_1e-6_per_K": 7.7, "fully_quasi_harmonic_expansion_at_300_K_1e-6_per_K": 7.6, "mean_gruneisen_parameter_at_300_K": 0.45, "mean_frequency_by_third_of_the_modes_cm-1": {"lowest": 114, "middle": 241, "highest": 351}, "gruneisen_parameter_by_third_of_the_modes": {"lowest": 0.7, "middle": 0.3, "highest": 0.3}, "part_of_mean_expansion_by_third_of_the_modes_1e-6_per_K": {"lowest": 4.1, "middle": 1.5, "highest": 1.5}, "thermal_pressure_at_300_K_MPa_per_K": 0.85, "zero_point_swelling_percent_of_volume": 0.31, "volume_at_300_K_Å3_per_atom": 19.49, "density_at_300_K_g_per_cm3": 8.38, "static_bulk_modulus_GPa": 40, "bulk_modulus_at_0_K_GPa": 39, "bulk_modulus_at_300_K_GPa": 37, "heat_capacity_at_constant_pressure_at_300_K_J_per_K_mol_atoms": 22.2, "specific_heat_at_300_K_J_per_g_K": 0.226, "calculated_wavevectors": [{"at": "Γ", "modes_as_cm-1_and_gruneisen_parameter": [[23, 6.6], [23, 6.6], [40, 8.4], [177, 0.22], [177, 0.22], [252, 0.17], [252, 0.17], [254, 0.29], [290, 0.28], [290, 0.28], [315, 0.21], [346, 0.24], [346, 0.24], [420, 0.25], [428, 0.26]]}, {"at": "q = (1/4, 0, 0)", "modes_as_cm-1_and_gruneisen_parameter": [[70, 1.3], [81, 1.3], [82, 0.5], [93, 0.5], [120, 0.4], [136, 0.4], [189, 0.22], [215, 0.3], [229, 0.28], [251, 0.2], [271, 0.27], [287, 0.25], [303, 0.28], [327, 0.33], [338, 0.28], [348, 0.3], [385, 0.33], [410, 0.27]]}, {"at": "M", "modes_as_cm-1_and_gruneisen_parameter": [[105, 0.3], [127, 0.3], [131, 0.3], [132, 0.3], [141, 0.5], [170, 0.23], [199, 0.24], [221, 0.41], [241, 0.33], [248, 0.24], [268, 0.32], [271, 0.32], [313, 0.3], [330, 0.33], [337, 0.46], [360, 0.36], [363, 0.34], [403, 0.3]]}, {"at": "q = (1/4, 1/4, 0)", "modes_as_cm-1_and_gruneisen_parameter": [[115, 0.4], [122, 0.4], [135, 0.5], [135, 0.3], [141, 0.3], [163, 0.2], [212, 0.31], [222, 0.35], [228, 0.31], [258, 0.26], [264, 0.3], [266, 0.31], [325, 0.35], [338, 0.43], [340, 0.33], [350, 0.33], [351, 0.35], [397, 0.3]]}]}, "structure": {"cell": {"a": 3.232, "c": 12.826}, "sites": [["W", "1a", 0, 0, 0], ["W", "1d", "1/3", "2/3", 0.5], ["Se", "2g", 0, 0, 0.3682], ["S", "2h", "1/3", "2/3", 0.1203]], "relaxed_in": "r²SCAN+rVV10", "starting_structure": "a calculated one from the Alexandria database"}, "ground_state": {"method": "r²SCAN+rVV10", "program": "dft", "energy_above_hull_meV_per_atom": 13, "magnetic_order": "none"}, "notes_on_the_results": {"notes": ["As a check, a set that samples the zone more coarsely (the 3 distinct wavevectors of a superlattice 9.7 Å across, in supercells of up to 18 atoms) gives a mean coefficient of 7.1 × 10⁻⁶/K and a mean Grüneisen parameter of 0.44, both at 300 K. Along an axis the two sets' coefficients differ by up to 0.4 × 10⁻⁶/K.", "In the coarser set of wavevectors, the Grüneisen parameters of the groups of modes differ by up to 0.02, and their mean frequencies by up to 1%.", "No mode at these wavevectors has a negative Grüneisen parameter.", "In DFT the crystal has no imaginary mode at the wavevectors that were calculated for these numbers, at the volume that it has at rest. It is stable throughout the zone in the learned potentials PET-OMAD and PET-MAD, on structures that the potentials relaxed and DFT didn't.", "A separate calculation of its harmonic spectrum, by frozen waves, found no imaginary mode at its own wavevectors.", "The remaining notes are on the crystal's structure and ground state.", "The crystal's relaxation began in space group P3m1 with 6 atoms in the primitive cell, and ended within 0.03 Å of the higher symmetry of space group P-6m2.", "At its size, the gap in r²SCAN+rVV10 is typically 20 to 40% too narrow, by our tests, and can be under half the real one."]}, "run_times": {"this_property": ["The learned potential PET-OMAD, relaxation, and quasi-harmonic phonons in supercells (6-atom unit cell): 39 s on 4 vCPUs (AMD EPYC).", "The learned potential PET-MAD, relaxation, and quasi-harmonic phonons in supercells (6-atom unit cell): 49 s on 4 vCPUs (AMD EPYC).", "The learned potential PET-OMat, relaxation (6 atoms): 7 s on 4 vCPUs (AMD EPYC).", "r²SCAN+rVV10 single point, 14 runs (6 atoms, 676 k-points): 19 to 29 s each on 4 vCPUs (Intel Xeon), summing to 5.5 min.", "r²SCAN+rVV10 single point, 164 runs: from 11 s (6 atoms, 520 k-points) to 3.1 min (24 atoms, 112 k-points) on 16 vCPUs, summing to 2.2 h.", "Together these used 35 vCPU-hours."]}}